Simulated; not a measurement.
{"formula": "Rh4Sn3Si", "space_group": "Pm", "property": "electric field gradients and quadrupole couplings", "method": {"name": "r²SCAN", "program": "dft", "known_error": "In our tests on 74 crystals, 83 quadrupole couplings of various elements lay typically 10% from the measured ones, and within 25% four times in five, though small ones can be far off."}, "notes": ["The gradients are for atoms at rest. Vzz is the tensor's principal value of largest size. A site's number counts its element's sites in the structure's order.", "Spin–orbit coupling is left out, which can move the gradients at and beside Sn. In our tests it moved some heavy elements' by next to nothing, and Bi's in Bi₂Se₃ by over half."], "caution": "Some of these results are doubtful; see the notes after them.", "values": {"sites": {"Rh1": {"Vzz_1e21_V_per_m2": -8.06, "asymmetry": 0.26, "Vzz_axis": "along a (towards a neighbouring Rh)"}, "Rh2": {"Vzz_1e21_V_per_m2": -4.94, "asymmetry": 0.87, "Vzz_axis": "towards a neighbouring Rh"}, "Rh3": {"Vzz_1e21_V_per_m2": -7.83, "asymmetry": 0.17, "Vzz_axis": "along a (towards a neighbouring Rh)"}, "Rh4": {"Vzz_1e21_V_per_m2": 5.36, "asymmetry": 0.82, "Vzz_axis": "along b"}, "Sn1": {"Vzz_1e21_V_per_m2": -7.98, "asymmetry": 0.59}, "Sn2": {"Vzz_1e21_V_per_m2": 6.96, "asymmetry": 0.58}, "Sn3": {"Vzz_1e21_V_per_m2": -8.2, "asymmetry": 0.62}, "Si": {"Vzz_1e21_V_per_m2": 2.3, "asymmetry": 0.6}}}, "structure": {"cell": {"a": 5.804, "b": 3.718, "c": 6.532, "beta": 90.37}, "sites": [["Rh", "1a", 0, 0, 0], ["Rh", "1a", 0.4681, 0, 0.9427], ["Rh", "1b", 0.0044, 0.5, 0.4767], ["Rh", "1b", 0.4778, 0.5, 0.5547], ["Sn", "1a", 0.284, 0, 0.32], ["Sn", "1a", 0.7768, 0, 0.6552], ["Sn", "1b", 0.7035, 0.5, 0.1631], ["Si", "1b", 0.2018, 0.5, 0.8294]], "relaxed_in": "r²SCAN", "starting_structure": "a calculated one from the Open Quantum Materials Database"}, "ground_state": {"method": "r²SCAN", "program": "dft", "energy_above_hull_meV_per_atom": 77, "magnetic_order": "none"}, "notes_on_the_results": {"notes": ["By Löwdin's projections, Rh1's d orbitals hold 8.48 electrons, and dxy + dx²−y² − (dxz + dyz)/2 − dz² is +0.11, with z along the axis of Vzz; Rh3's d orbitals hold 8.52 electrons, and dxy + dx²−y² − (dxz + dyz)/2 − dz² is +0.13, with z along the axis of Vzz; Rh4's d orbitals hold 8.49 electrons, and dxy + dx²−y² − (dxz + dyz)/2 − dz² is −0.07, with z along the axis of Vzz. These counts move charge from anions to cations, so they compare only between sites with like neighbours, and to about 0.03 electron. A positive imbalance makes Vzz more positive, but uneven p orbitals, which aren't counted, often outweigh it.", "At Sn1, Sn2, Sn3 and Si, a coarser mesh of k-points may change the gradient by up to a quarter, or by 0.04 × 10²¹ V/m² where it is small.", "Where the asymmetry is near 1, Vzz's sign and axis say little."]}, "run_times": {"this_property": ["r²SCAN single point with electric field gradients, 2 runs (8 atoms): 28 s (1,296 k-points) and 61 s (2,700 k-points) on 16 vCPUs (AMD EPYC).", "r²SCAN single point (8 atoms, 616 k-points): 31 s on 16 vCPUs (AMD EPYC).", "Together these used 32 vCPU-minutes."]}}